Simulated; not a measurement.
{"film": "CuAl", "face": "η₂-CuAl(001)", "precursor": "[Cu(Me-amd)]2", "co_reactants": ["Al(CH3)3"], "abbreviations": {"HMe-amd": "N,N'-dimethylacetamidine, C4H10N2", "Me-amd": "N,N'-dimethylacetamidinate, C4H9N2"}, "about": "A calculated cycle of thermal atomic layer deposition (ALD), in growth on one face of the film itself, so it says nothing of nucleation on another material. Its values are calculated, and use a measurement only where they say so. The precursor and the process may never have been tried, and volatility wasn't calculated. * marks an adsorbed species, (g) a gas and (s) a solid. Formulas show which atoms are joined, and no multiple bonds.", "caveat": "In rev-vdW-DF2's tests of this slab with Cl, CO and an adatom, a finer k-mesh than the energies' moved an energy of adsorption by up to 0.02 eV (1.6%), a wider cell (where the site was the same) by 0.01 eV (1.1%), and more held layers by 0.05 eV (3.6%), where the percentages are of those energies' mean size. The film is taken to be this form of the crystal, though it may grow in another, or be amorphous.", "series": ["Thermal ALD on η₂-CuAl(001) with Al(CH3)3, in which the metal's precursor changes", "Thermal ALD on η₂-CuAl(001) from [Cu(Me-amd)]2, in which the co-reactant changes", "Thermal ALD from [Cu(Me-amd)]2 and Al(CH3)3, in which the film or its face changes"], "conditions": "[Cu(Me-amd)]2 at 10 Pa for 2 s, then Al(CH3)3 at 100 Pa for 10 s, each followed by 5 s in vacuum. Single Cu(Me-amd) units are in equilibrium with larger molecules, which are taken to land as such units with no barrier. Single Al(CH3)3 units are in equilibrium with larger molecules, which are taken to land as such units with no barrier.", "method": {"slab": "The slab was cut from the crystal at rev-vdW-DF2's lattice (a = 12.064, b = 4.085, c = 6.914 Å), and is 11.3 Å thick, with its lowest 70% of atoms held and Al and Cu outermost. That cell is monoclinic, with β = 124.9°. In rev-vdW-DF2 it had the lowest surface energy of 43 endings of 6 low-index faces that aren't polar, each in its smallest cell, at chemical potentials midway between those of the film's equilibria with its two neighbouring solids.", "dft": "Plane-wave PAW DFT in our DFT code. Each adsorbed fragment and each step was calculated alone on a slab about 11 to 14 Å wide. Learned potentials proposed poses and paths, and rev-vdW-DF2 gave the structures and the adsorbates' harmonic vibrations. r²SCAN+rVV10, optB88-vdW and RPBE are single points on those. optB88-vdW is close kin to rev-vdW-DF2, so their agreement shows little. RPBE has no dispersion, and can leave a molecule unbound on those structures, which acts as a false barrier to its landing, so its kinetics means little for bulky precursors.", "network": "The steps were listed by rule: the loss of each ligand, the scissions of small fragments, chosen transfers of H and of ligands, and the ways to volatile products. A step outside that list may be faster. A metal complex or silane that any of our cycles doses is taken only in the pose in which it lands, even where a step makes it on the face. Some have a form that is lower by 0.2 to about 2 eV, so such a step can be far too slow. A larger ligand breaks down only by the one or two routes that a rough search with the learned potential PET-MAD found easiest, and takes H in one order. That choice matters: for one Ru precursor, adding other cycles' carbon fragments cut the growth 7 to 600 times, and the precursor's own deposition thousands of times. The co-reactant by itself runs on all this cycle's steps, which depend on the precursor's ligands, so its own deposit, and whether growth counts as self-limited, can differ greatly between cycles on one face.", "rates": "Harmonic transition-state theory, on the adsorbates' own modes less a saddle's lowest, with those under 50 cm⁻¹ raised to that, and ideal gases with their full entropy. There's no tunnelling, and equivalent paths count once. Diffusion and a molecule's landing in its adsorbed state are assumed to have no barrier. An atom joins or leaves a solid, with no barrier, as a bare adatom. On a flat face a lone one usually lies well above the solid, so the last ligand may leave more easily at a real step or island. A metal atom can also do so with one of the face's O, as at a kink, and in a further run with one halogen. Either can give etching, which may or may not be real. Where DFT's layers of a compound film's own elements, or of Al or Zn, gather into islands, atoms also pass straight between those and the solids, which can speed etching as well as growth, though a step's values are a lone adatom's. Other atoms first have to leave theirs.", "simulation": "Our own mean-field rate equations, with 15 sites a nm² and nothing fitted to measurements, ran from the clean face for up to 100 cycles. Residues can go on building up for thousands, so even a growth that isn't marked as still changing may later fall, or stop. By-products never return, one with a metal, Si or B but no C or H leaves no faster than its vapour pressure in that functional allows (where it isn't also a reactant, and the calculated solids and 100 Pa of O2 can make it up; RPBE's is often many powers of ten above the others', and can give false etching), and the face keeps its structure. In a cycle, residues stay on top and block the face, and a solid that their chemical potentials favour is only noted. The precursor was also run by itself, on the steps that all its cycles on this face share, and once more with its metal's carbides, nitrides, oxides and phosphides free to grow and one atomic layer of the film within reach. Any carbon of its own can also become graphite, with no barrier, in a third such run, and in no other. In those three its own O, and its N except on a nitride, are crowded as its other fragments are. No other solid has a surface of its own, so the model can miss the growth of an oxide that ends a real window. The cycles ended sooner only where they repeated exactly, or were very slow to integrate. Any others are marked as still changing if their deposit varied by over 5% plus 0.005 atoms a nm² in the last 30, unless they swing. A swing's mean can depend on the time steps. The metal and each calculated compound of the film's two elements can grow, with no barrier to nucleation or to mixing, though a bare metal atom reaches a compound only through its pure solid, and one atomic layer of the earlier film can react in each cycle, or in the whole of a reactant's run by itself. Many windows rest on that depth. Bare foreign adatoms that are under 1e-20 a site name no solid, unless the face also holds islands of them, or bare carbon chains.", "crowding": "A fragment's binding weakens as in DFT's layers of it, or of one with the same two or more atoms other than H, and steeply beyond the densest, which a small cell can make too sharp for a large ligand. Any other, and NH3, is raised by the layer's spreading pressure times its van der Waals footprint, and if it's volatile by at most its binding. Any attraction in DFT's layers is left out, unless single atoms gather into islands. A gas with a calculated vapour pressure counts as volatile above 1e-4 Pa, a sharp switch that can itself start or stop the growth. Only this cycle's own layers lend their curves, so another cycle on this face may crowd the same fragment differently. A molecule that may lie on top of the layer takes almost no room, so one that evaporates slowly can pile up past a layer. A metal complex's saddle is raised as its reactants are, and any other by the mean of its two sides. There are no hydrogen bonds between unlike species, so NH3 and H2O are hindered too much. In 5678 of our rev-vdW-DF2 calculations of a fragment or a saddle in a layer of another, made after this rule was chosen, the mean rise was 0.52 eV, and 0.80 eV by this rule, whose mean error was 0.50 eV (77% of the rises' mean size). 40% of those layers were of O, CO, Cl or F, and 75% on pure metals. A full layer can jam, since a step's products need their whole size in it, which can give a false lack of growth. Growth can be very sensitive to those sizes: making one residue 7% smaller cut one cycle's a hundredfold, and giving fragments that differ only in H their own sizes, in place of one, moved some onsets by over 200 K, in several functionals alike. The model also assumes that H crowds only H, that bare metal atoms crowd only each other, that a co-reactant's own O, N, halogen, Si, B, Al or Zn species crowd only each other (but for O beside a halide or oxide precursor), and that all the rest crowd each other. In DFT's layers those groups do crowd each other. The assumption stands in for a real layer's defects and for reactions on top of it, so the groups' amounts can add up to more than a real face holds. One further run has a single group. Where a layer was calculated in two cells, and its lone fragment binds more strongly in the wider one than in the narrower, that gain is left out, as is any smaller repulsion."}, "checks_against_measurements": ["This model missed our pass mark against published processes (70% of each outcome right, and temperatures within 50 K, better than guessing their median and 75% in order). So did an earlier version, whose cases guided its changes. It ran at its own doses, on flat faces, and is fitted to no case, but wasn't built blind to any. Growth counted, self-limited or not, at any temperature that the paper tried, unless one foreign solid stayed favoured. The figures are rev-vdW-DF2's. Its new cases are too few for a pass. Of 6 processes that grew the metal, it grew it in 3, but all of those are just old cases with one more dose. In 6 that grew an oxide or a nitride, it grew no metal, but nothing else either. For 7 precursors, its temperatures of decomposition were a mean 219 K from the published ones (42% of the absolute temperature; +162 K with its sign), or 120 K (23%; +40 K) if their carbon can become graphite, against 85 K for guessing their median. Many of the published ones are only upper bounds, and one is disputed. On the old cases, which are no test of the changes, it grew the metal in 19 of the 24 that did (RPBE in 4, and rev-vdW-DF2 in 2 if every adsorbate crowds every other), and wrongly in 3 of the 11 that didn't. It was off by 78 K (16%; +58 K) in 18 lowest reported temperatures of growth, against 47 K for guessing, and by 267 K (50%; +255 K) in 8 of decomposition, or 126 K (24%; +37 K) with graphite, against 86 K. Temperatures outside 50 to 650 °C count as those ends, and without graphite 9 of the 15 precursors didn't decompose below 650 °C. Most of the processes that grew the metal burn the ligands of Ru, Rh or Ir, and none confirms the model's growth from a chloride, or of a silicide or an aluminide.", "The model also missed our pass mark on published processes for Co, Cu, Ni, Pt, W and four nitrides, with no silicide or aluminide among them. They were listed beforehand, but the model was then changed after runs on closely related cycles, and a few weren't calculated. In rev-vdW-DF2 it grew the metal in 13 of 15 that did (7 if every adsorbate crowds every other, and 4 in RPBE), though two of those were only a Cu precursor's own decomposition. The count stayed at 13 until more of nitrogen's steps were added, which made it 14, but that came after these results had been seen, so the gain is no test. It grew the metal in just 2 of 12 more that had been set aside as poorer tests. It grew a conducting nitride in 2 of 10 that did, and only from 450 °C. Of 28 that gave an oxide, another nitride or nothing, it wrongly grew the conductor in 11 (4 with that crowding), and nothing in 14. With O₂ or O₃ as the only co-reactant, all 12 processes of Co, Cu, Ni and W really gave oxides, but it gave the metal in 7. It was off by a mean 122 K (23% of the absolute temperature; +89 K with its sign) in 11 lowest reported temperatures of growth, most of all on the nitrides, against 79 K for guessing their median. In 11 temperatures of decomposition, many only bounds and none on Cu or Ni, it was off by 264 K (51%; +264 K), or 135 K (26%; +84 K) with graphite, against 66 K. Those figures count as 650 °C the 2 that didn't grow below that, and the 7 that didn't decompose (1 with graphite).", "Against the tabulated enthalpies of 26 whole reactions of 12 precursors (halides, carbonyls and RuO₄), for each molecule of precursor, the mean absolute error was 1.57 eV (47% of the mean size) in rev-vdW-DF2, 1.59 (47%) in r²SCAN+rVV10, 1.94 (57%) in optB88-vdW and 1.76 (52%) in RPBE. Every one was too far uphill in every method, so the methods' spread doesn't show this error. VASP repeated three of them in all but RPBE, and was a further 0.05 to 0.36 eV uphill (2% to 13% of the error). In rev-vdW-DF2, 93 differences between them of over 0.3 eV (5.1 on average) were 15% off, and 95% had the right sign. So rev-vdW-DF2 missed our pass mark (0.5 eV and 15%). For 3 that burn two precursors' ligands, the mean absolute error was 5.53 eV (8.9% of the mean size) in rev-vdW-DF2, 4.46 (7.1%) in r²SCAN+rVV10, 5.67 (9.1%) in optB88-vdW and 4.88 (7.8%) in RPBE. So rev-vdW-DF2 missed our pass mark (the same).", "Against 15 barriers of small molecules on Ru, Rh, Ir and NiAl, derived from measurements (three are those of functionals that match molecular beams, one of them RPBE), the mean absolute error was 0.41 eV (46% of the mean size) in rev-vdW-DF2, 0.50 (55%) in r²SCAN+rVV10, 0.35 (39%) in optB88-vdW and 0.16 (18%) in RPBE. On average rev-vdW-DF2 put the 7 from the gas 0.56 eV (77%) too low, the 5 splittings on the surface 0.29 eV (31%) too low and the 3 recombinations 0.28 eV (22%) too high. In rev-vdW-DF2, 29 differences between them of over 0.2 eV (0.87 on average) were 58% off, and 86% had the right sign. So rev-vdW-DF2 missed our pass mark (0.2 eV and 25%, with differences under 50% off and 85% right in sign). RPBE met it. Trends between faces are barely tested. No measured case had a halogen, a precursor or a large ligand, or was on Mo or a silicide.", "Against 9 binding energies of H, O and small molecules on Ru, Rh and Ir, derived from measurements, the mean absolute error was 0.33 eV (29% of the mean size) in rev-vdW-DF2, 0.49 (43%) in r²SCAN+rVV10, 0.33 (29%) in optB88-vdW and 0.29 (25%) in RPBE. In rev-vdW-DF2, all of them were too strong. RPBE's error is mostly that of NH₃ and two alkanes, which it binds too weakly or not at all. In rev-vdW-DF2, 7 differences between them of over 0.2 eV (0.61 on average) were 25% off, and 100% had the right sign. So rev-vdW-DF2 missed our pass mark (0.2 eV and 25%, with differences under 50% off and 85% right in sign). Trends between faces are barely tested. No measured case had a halogen, a precursor or a large ligand, or was on Mo or a compound."], "this_network": {"fragments": 59, "steps": {"with a saddle": 88, "with no saddle on their lowest proposed path": 1}, "layers": 15}, "how_steps_are_given": "Each functional's list is the reaction energy and the barrier (electronic, in eV), and log10 of the rate constant per second at 200, 300 and 400 °C. All are for the bare face, and count from reactants that lie apart, so crowding changes them. A rate is the constant times each reactant's coverage, and a landing's is for one site at its dose's pressure. The bonds and the prefactor are rev-vdW-DF2's, and the prefactor goes with the electronic barrier at 300 °C. The lists of fastest steps rank only scissions, chosen transfers and desorption, and not additions or most other reverse steps, which may be faster.", "cycle": {"simulation": "rev-vdW-DF2's at 250 °C", "outcome": "self-limited growth, off the film's composition, with solid C favoured", "its last cycle's balance for each Cu atom, to two figures, without traces but with side reactions, which an endless supply of gas can make huge": "0.5 [Cu(Me-amd)]2(g) + 0.7 Al(CH3)3(g) → 0.032 Cu3Al(s) + 0.88 Cu(s) + 0.66 Al(Me-amd)(CH3)2(g) + 0.3 CH3CHNCH3(g) + 0.055 C2H2(g) + 0.31 HCN(g) + 0.29 H2(g) + 0.66 CH3(g)", "route": "One closed route along that cycle's net flows, for one unit of Cu. Others run beside it, so its net reaction needn't be the balance.", "net": {"reaction": "1/2 [Cu(Me-amd)]2(g) + Al(CH3)3(g) → Cu(s) + Al(Me-amd)(CH3)2(g) + CH3(g)", "electronic energy, and free energy at 200, 300 and 400 °C with each gas at 1 bar, in eV": {"rev-vdW-DF2": [-0.2, -0.65, -0.73, -0.8], "r²SCAN+rVV10": [-0.6, -1.05, -1.13, -1.21], "optB88-vdW": [-0.23, -0.68, -0.76, -0.84], "RPBE": [-0.11, -0.56, -0.63, -0.71]}, "agreement": "The functionals agree on the sign at 300 °C, where they differ by up to 0.50 eV, or 62% of its mean size.", "by_other_methods": {"about": "Enthalpy at 298 K, partly from measurement. The gases and the solid's free atoms are in each method, in Gaussians, with rev-vdW-DF2's vibrations. The atoms condense by their elements' measured enthalpies of sublimation (CRC Handbook, 2000), and a compound forms from its elements in rev-vdW-DF2. It has no spin–orbit coupling, whose lowering of a heavy atom would put deposition further downhill. No rate or simulation uses it. Against the tabulated enthalpies of 12 reductions of gaseous halides and oxides by H₂, the mean absolute error was 0.46 eV (20% of the mean size) in ωB97M-V, 0.55 (23%) in ωB97M(2) and 0.35 (15%) in CCSD(T). So ωB97M-V missed our pass mark (0.5 eV and 15%). On the 26 reactions by which the slabs' methods were checked, the mean absolute error was 0.72 eV (21% of the mean size) in ωB97M-V, 0.85 (25%) in ωB97M(2) and 0.32 (9.4%) in CCSD(T). On the 3 that burn ligands, the mean absolute error was 1.68 eV (2.7% of the mean size) in ωB97M-V, 1.68 (2.7%) in ωB97M(2) and 0.32 (2.1%) in CCSD(T) (on the 1 that gave a value). No scored case had Rh or Ir.", "enthalpy_at_25_°C_eV": {"CCSD(T)": 0.07, "ωB97M-V": -0.3, "ωB97M(2)": 0.07}}}, "doses": [{"dose": "[Cu(Me-amd)]2", "sum": "1/2 [Cu(Me-amd)]2(g) → Cu(s) + Me-amd*", "steps": [{"step": "[Cu(Me-amd)]2(g) → 2 Cu(Me-amd)*", "times": "1/2", "rev-vdW-DF2": [-4.49, 0.0, 3.7, 3.6, 3.6], "r²SCAN+rVV10": [-4.95, 0.0, 3.7, 3.6, 3.6], "optB88-vdW": [-4.64, 0.0, 3.7, 3.6, 3.6], "RPBE": [-2.26, 0.0, 3.7, 3.6, 3.6]}, {"step": "Cu(Me-amd)* → Cu* + Me-amd*", "rev-vdW-DF2": [-0.32, 0.45, 7.9, 8.8, 9.4], "r²SCAN+rVV10": [-0.12, 0.68, 5.6, 6.8, 7.7], "optB88-vdW": [-0.41, 0.37, 8.8, 9.5, 10.0], "RPBE": [-0.51, 0.34, 9.2, 9.8, 10.2], "bonds_at_the_saddle": "Cu–N 3.02 Å", "log10_prefactor": 12.8}, {"step": "Cu* → Cu(s)", "reaction_energy_eV": {"rev-vdW-DF2": -0.56, "r²SCAN+rVV10": -0.84, "optB88-vdW": -0.5, "RPBE": -0.47}}]}, {"dose": "Al(CH3)3", "sum": "Al(CH3)3(g) + Me-amd* → Al(Me-amd)(CH3)2(g) + CH3(g)", "steps": [{"step": "Al(CH3)3(g) → Al(CH3)3*", "rev-vdW-DF2": [-1.25, 0.0, 5.0, 4.9, 4.9], "r²SCAN+rVV10": [-1.51, 0.0, 5.0, 4.9, 4.9], "optB88-vdW": [-1.26, 0.0, 5.0, 4.9, 4.9], "RPBE": [-0.37, 0.0, 2.8, 2.4, 2.1]}, {"step": "Al(CH3)3* → Al(CH3)2* + CH3*", "rev-vdW-DF2": [-0.28, 0.05, 12.3, 12.4, 12.4], "r²SCAN+rVV10": [-0.12, 0.11, 11.6, 11.9, 12.0], "optB88-vdW": [-0.32, 0.03, 12.5, 12.6, 12.6], "RPBE": [-0.28, 0.04, 12.4, 12.5, 12.6], "bonds_at_the_saddle": "Al–C 2.78 Å", "log10_prefactor": 12.8}, {"step": "Al(CH3)2* + Me-amd* → Al(Me-amd)(CH3)2*", "note": "Its lowest proposed path had no saddle. Any further barrier is the height of a pose on that path over the lowest one.", "rev-vdW-DF2": [0.09, 0.4, 8.6, 9.5, 10.1], "r²SCAN+rVV10": [0.17, 0.37, 9.0, 9.8, 10.4], "optB88-vdW": [-0.04, 0.38, 8.9, 9.7, 10.3], "RPBE": [0.46, 0.5, 7.0, 7.9, 8.5], "log10_prefactor": 13.0}, {"step": "Al(Me-amd)(CH3)2* → Al(Me-amd)(CH3)2(g)", "rev-vdW-DF2": [1.91, 1.91, 1.5, 5.0, 7.4], "r²SCAN+rVV10": [1.99, 1.99, 0.7, 4.3, 6.8], "optB88-vdW": [2.12, 2.12, -0.8, 3.1, 5.8], "RPBE": [0.1, 0.1, 13.0, 13.1, 13.1], "log10_prefactor": 21.7}, {"step": "CH3* → CH3(g)", "rev-vdW-DF2": [2.46, 2.46, -9.4, -5.0, -2.0], "r²SCAN+rVV10": [2.31, 2.31, -7.8, -3.7, -0.9], "optB88-vdW": [2.5, 2.5, -9.7, -5.3, -2.2], "RPBE": [2.09, 2.09, -5.4, -1.8, 0.8], "log10_prefactor": 16.6}]}]}, "competing_reactions": {"fastest_steps_of_each_reactant_and_ligand": {"Cu(Me-amd)*": [{"step": "Cu(Me-amd)* → Cu* + Me-amd*", "values": "as above"}, {"step": "Cu(Me-amd)* → Cu(CH3NC(CH3)NCH2)* + H*", "rev-vdW-DF2": [0.0, 1.53, -1.8, 0.8, 2.6], "r²SCAN+rVV10": [0.11, 1.62, -2.7, 0.0, 2.0], "optB88-vdW": [-0.08, 1.48, -1.2, 1.3, 3.0], "RPBE": [0.13, 1.39, -0.3, 2.0, 3.7], "bonds_at_the_saddle": "C–H 2.39 Å", "log10_prefactor": 14.3}, {"step": "Cu(Me-amd)* + H* → Cu* + HMe-amd*", "note": "Its top is the highest of several saddles.", "rev-vdW-DF2": [0.13, 1.39, -3.3, -0.6, 1.3], "r²SCAN+rVV10": [0.39, 1.58, -5.3, -2.3, -0.1], "optB88-vdW": [0.08, 1.46, -4.1, -1.2, 0.8], "RPBE": [0.16, 1.42, -3.6, -0.8, 1.1], "bonds_at_the_saddle": "Cu–N 2.35 Å, N–H 1.08 Å", "log10_prefactor": 11.7}, {"step": "Cu(Me-amd)* → Cu(Me-amd)(g)", "rev-vdW-DF2": [4.51, 4.51, -26.9, -18.8, -13.1], "r²SCAN+rVV10": [4.96, 4.96, -31.8, -22.8, -16.5], "optB88-vdW": [4.6, 4.6, -27.9, -19.6, -13.8], "RPBE": [3.09, 3.09, -11.8, -6.3, -2.4], "log10_prefactor": 20.9}], "Al(CH3)3*": [{"step": "Al(CH3)3* → Al(CH3)2* + CH3*", "values": "as above"}, {"step": "Al(CH3)3* → Al(CH3)3(g)", "rev-vdW-DF2": [1.25, 1.25, 5.7, 7.9, 9.4], "r²SCAN+rVV10": [1.51, 1.51, 2.9, 5.6, 7.4], "optB88-vdW": [1.26, 1.26, 5.6, 7.8, 9.3], "RPBE": [0.37, 0.37, 13.0, 13.1, 13.1], "log10_prefactor": 18.9}], "Me-amd*": [{"step": "Me-amd* → CH3CNCH3* + CH3N*", "rev-vdW-DF2": [0.45, 1.28, 0.0, 2.2, 3.8], "r²SCAN+rVV10": [0.7, 1.46, -1.9, 0.6, 2.4], "optB88-vdW": [0.3, 1.21, 0.7, 2.8, 4.3], "RPBE": [0.44, 1.55, -2.9, -0.2, 1.8], "bonds_at_the_saddle": "N–C 2.02 Å", "log10_prefactor": 13.4}, {"step": "Me-amd* → CH3NC(CH3)NCH2* + H*", "rev-vdW-DF2": [0.19, 1.68, -3.4, -0.6, 1.3], "r²SCAN+rVV10": [0.35, 1.77, -4.4, -1.4, 0.7], "optB88-vdW": [0.09, 1.75, -4.2, -1.2, 0.8], "RPBE": [0.31, 1.86, -5.3, -2.2, 0.0], "bonds_at_the_saddle": "C–H 1.61 Å", "log10_prefactor": 14.1}], "CH3*": [{"step": "CH3* → CH2* + H*", "rev-vdW-DF2": [0.47, 1.75, -4.9, -2.0, 0.1], "r²SCAN+rVV10": [0.65, 1.89, -6.4, -3.1, -0.9], "optB88-vdW": [0.37, 1.79, -5.3, -2.3, -0.1], "RPBE": [0.61, 1.88, -6.2, -3.0, -0.8], "bonds_at_the_saddle": "C–H 1.62 Å", "log10_prefactor": 13.5}, {"step": "CH3* → CH3(g)", "values": "as above"}]}, "the_precursor_alone": {"about": "One dose and purge of the precursor on the clean face at 400 °C, in rev-vdW-DF2's simulation.", "gases_given_off_less_taken_up_per_nm2": {"HCN(g)": 600, "CH3CHNCH3(g)": 580, "H2(g)": 380, "[Cu(Me-amd)]2(g)": -380, "CH3NC(CH3)NCH2(g)": 150, "HMe-amd(g)": 20, "CH3NCCH2(g)": 14}, "left_on_each_nm2": {"Cu*": 8.2, "CHCN*": 2.5, "C*": 1.4, "C2*": 0.15}, "one_of_its_routes": "[Cu(Me-amd)]2(g) → 2 Cu(s) + 2 CH3CHNCH3(g) + 2 HCN(g) + H2(g)", "steps": [{"step": "[Cu(Me-amd)]2(g) → 2 Cu(Me-amd)*", "values": "as above"}, {"step": "Cu(Me-amd)* → Cu* + Me-amd*", "times": "2", "values": "as above"}, {"step": "Me-amd* → CH3CNCH3* + CH3N*", "times": "2", "values": "as above"}, {"step": "CH3N* → CH2N* + H*", "times": "2", "rev-vdW-DF2": [0.23, 0.37, 9.6, 10.1, 10.4], "r²SCAN+rVV10": [0.25, 0.38, 9.5, 10.0, 10.4], "optB88-vdW": [0.18, 0.36, 9.7, 10.2, 10.5], "RPBE": [0.18, 0.45, 8.8, 9.4, 9.9], "bonds_at_the_saddle": "C–H 1.73 Å", "log10_prefactor": 13.3}, {"step": "CH2N* → HCN* + H*", "times": "2", "rev-vdW-DF2": [0.61, 1.25, 1.4, 3.4, 4.8], "r²SCAN+rVV10": [0.72, 1.42, -0.4, 2.0, 3.6], "optB88-vdW": [0.51, 1.23, 1.6, 3.6, 5.0], "RPBE": [0.66, 1.38, 0.0, 2.3, 3.9], "bonds_at_the_saddle": "C–H 1.53 Å", "log10_prefactor": 14.4}, {"step": "CH3CNCH3* + H* → CH3CHNCH3*", "times": "2", "rev-vdW-DF2": [-0.15, 0.35, 8.7, 9.3, 9.7], "r²SCAN+rVV10": [-0.1, 0.39, 8.3, 9.0, 9.4], "optB88-vdW": [-0.11, 0.4, 8.2, 8.9, 9.3], "RPBE": [0.02, 0.44, 7.7, 8.5, 9.0], "bonds_at_the_saddle": "C–H 1.58 Å", "log10_prefactor": 12.4}, {"step": "CH3CHNCH3* → CH3CHNCH3(g)", "times": "2", "rev-vdW-DF2": [1.81, 1.81, -0.2, 3.0, 5.3], "r²SCAN+rVV10": [1.8, 1.8, -0.1, 3.1, 5.3], "optB88-vdW": [1.96, 1.96, -1.8, 1.7, 4.1], "RPBE": [0.78, 0.78, 10.7, 12.0, 12.9], "log10_prefactor": 18.9}, {"step": "HCN* → HCN(g)", "times": "2", "rev-vdW-DF2": [1.39, 1.39, 2.2, 4.6, 6.4], "r²SCAN+rVV10": [1.35, 1.35, 2.6, 5.0, 6.7], "optB88-vdW": [1.5, 1.5, 1.0, 3.7, 5.6], "RPBE": [0.89, 0.89, 7.5, 9.0, 10.1], "log10_prefactor": 16.9}, {"step": "2 H* → H2*", "rev-vdW-DF2": [0.36, 0.85, 4.6, 6.1, 7.2], "r²SCAN+rVV10": [0.34, 0.98, 3.3, 5.0, 6.2], "optB88-vdW": [0.46, 0.93, 3.8, 5.4, 6.6], "RPBE": [0.26, 0.89, 4.3, 5.8, 6.9], "bonds_at_the_saddle": "H–H 0.97 Å", "log10_prefactor": 13.6}, {"step": "H2* → H2(g)", "rev-vdW-DF2": [0.05, 0.05, 12.0, 12.0, 11.9], "r²SCAN+rVV10": [0.05, 0.05, 12.1, 12.0, 11.9], "optB88-vdW": [0.06, 0.06, 11.9, 11.9, 11.8], "RPBE": [-0.01, 0.0, 12.7, 12.5, 12.4], "log10_prefactor": 12.4}, {"step": "Cu* → Cu(s)", "times": "2", "values": "as above"}]}, "by_thermodynamics": {"about": "Each reactant's most favourable overall reaction by itself or with the film, whatever its rate, among the calculated solids and this network's gases, by rev-vdW-DF2's free energy at 300 °C.", "[Cu(Me-amd)]2": {"reaction": "86/5 CuAl(s) + [Cu(Me-amd)]2(g) → 32/15 Cu9Al4(s) + 7/6 Al4C3(s) + 4 AlN(s) + 9/2 CH4(g)", "electronic energy, and free energy at 200, 300 and 400 °C with each gas at 1 bar, in eV": {"rev-vdW-DF2": [-15.79, -17.85, -18.17, -18.5], "r²SCAN+rVV10": [-17.52, -19.59, -19.9, -20.24], "optB88-vdW": [-17.01, -19.07, -19.39, -19.72], "RPBE": [-13.17, -15.23, -15.55, -15.88]}, "agreement": "The functionals agree on the sign at 300 °C, where they differ by up to 4.35 eV, or 24% of its mean size."}, "Al(CH3)3": {"reaction": "Al(CH3)3(g) → 1/4 Al4C3(s) + 9/4 CH4(g)", "electronic energy, and free energy at 200, 300 and 400 °C with each gas at 1 bar, in eV": {"rev-vdW-DF2": [-1.58, -1.92, -1.98, -2.05], "r²SCAN+rVV10": [-1.71, -2.04, -2.11, -2.17], "optB88-vdW": [-1.54, -1.87, -1.94, -2.01], "RPBE": [-1.28, -1.62, -1.69, -1.75]}, "agreement": "The functionals agree on the sign at 300 °C, where they differ by up to 0.42 eV, or 22% of its mean size."}}, "decomposition_in_the_gas": {"method": "Single points in Gaussian bases in our DFT code, on PBE0-D3(BJ) structures, for the single steps that a search with the learned potential OrbMol-v2 found likeliest. Saddles have transition-state theory's rates, and bonds that break without one a ceiling, from rejoining at every collision. The rates are for 10 Pa of the vapour in 100 Pa of N2, and are forward ones alone, so less is lost where the products rejoin. Surfaces, chains and routes of several steps aren't counted, and can be far faster. Against 5 measured rates of silanes' and aluminium alkyls' eliminations at high pressure, the rates were off by a mean factor of 18.1 in ωB97M-V, 19.8 in PBE0-D3(BJ) and 86.0 in r²SCAN-D4. As free-energy barriers, in ωB97M-V, 8 differences between them of over 0.2 eV (0.68 on average) were 29% off, and 100% had the right sign. So ωB97M-V missed our pass mark (tenfold, with differences under 50% off and 85% right in sign). No transition metal's rate was checked, nor the slowing at low pressure. These rates aren't in the simulation.", "[Cu(Me-amd)]2": {"fastest_at_400_°C": "Cu(Me-amd) → CuH + CH3NC(CH3)NCH2", "doubts": ["These are the rates of the route through single Cu(Me-amd) alone, and neither the vapour's rate nor a ceiling on it: at 300 °C it's mostly oligomers, which may decompose far faster by themselves."], "log10 of the calculated channels' forward rate per second at 200, 300 and 400 °C": {"ωB97M-V": [-14.0, -7.5, -3.3], "PBE0-D3(BJ)": [-16.1, -9.0, -4.3], "r²SCAN-D4": [-18.1, -10.8, -6.0], "ωB97M(2)": [-18.1, -10.6, -5.7], "CCSD(T)": [-17.8, -10.3, -5.5]}, "notes_on_the_results": {"doubts": ["The splitting of Cu2(Me-amd)2 isn't counted as decomposition. In ωB97M-V, under 0.1% of the formula units in 10 Pa are single Cu(Me-amd) at 100 °C, and under 0.1% at 400 °C. The total lacks their reactions with each other, and the oligomers' own channels."]}}, "Al(CH3)3": {"fastest_at_400_°C": "Al(CH3)3 → Al(CH3)2 + CH3", "log10 of a ceiling on the calculated channels' forward rate per second at 200, 300 and 400 °C": {"ωB97M-V": [-21.6, -14.8, -9.9], "PBE0-D3(BJ)": [-18.9, -12.6, -8.1], "r²SCAN-D4": [-17.6, -11.4, -7.1], "ωB97M(2)": [-21.1, -14.3, -9.6], "CCSD(T)": [-20.3, -13.7, -9.0]}}}}, "simulated_growth": {"about": "Simulated every 25 °C. Growth is the metal's atoms a nm² in the last cycle, and counts from 0.15. It's unlimited, as in chemical vapour deposition, if it's over 30 or if a dose of the precursor by itself still deposits over a quarter as much after 200 to 1,900 s of it, on the shared steps, which lack any traps or routes that this cycle's add. That deposit may then still be changing, by tenfold or more. What one reactant deposits otherwise is named at about that share, and etching is a net loss of the metal. Such rates assume an endless supply of gas. Self-limited growth needn't be saturated, since the cycle may clear the residues that stop a reactant by itself. A window is where growth is self-limited, the metal's share of the deposit is within 9 at.% of the film's, the precursor doesn't go on depositing with its residues, and no foreign solid is named. One is named only if it's favoured at the end of every dose (in unlimited growth, of the precursor's), among the elements and the incomplete set of compounds, nearly all binary, that were calculated. The face also has to hold over one atom a nm² of each of its foreign elements, even if only in whole ligands, so a solid may be favoured within a window too. Of several, the one that gains most for each of its atoms is named, though another may be more stable. Where the cycles swing, and no solid passes that test in all of them, one that passes it in over half of them is named. All four functionals put every checked deposition from a halide, a carbonyl or RuO4 too far uphill, by about half of its enthalpy's mean size, so a lack of growth, or etching, may be false even where they agree.", "doubt": "Any metal from the precursor by itself grows at this compound face's rates, though it would soon cover the face, so such growth may be false. As the precursor lands, a ligand already lets go of much of its hold on the metal, so its binding includes that, and its first barriers aren't those of the whole molecule. Whether a search finds such a form is partly chance, and can make similar precursors' binding differ by over 2 eV. The precursor's carbon has no sink in the model's main runs, so any that stays shuts the face, and limits the growth by assumption. A lack of deposition by the precursor alone, or a window's upper end, is therefore no sign that it's stable. In the other limit, if its carbon can also become graphite with no barrier, which may be too easy, the precursor alone first goes on depositing at 225 °C in rev-vdW-DF2. Only bare C atoms and chains become graphite, so any other fragments can jam the face, and delay that by over 100 K. Growth counts as self-limited at 250 to 300 °C in rev-vdW-DF2; 250 to 325 °C in optB88-vdW, though it's unlimited at a lower temperature. Only thresholds tell the two apart, so it may still rise in step with the dose. In rev-vdW-DF2 at 300 °C a dose converts or removes nearly all of the main solid in the one layer within reach, so with a deeper reach it might go on. Near or below the simulated amounts of CH3*, DFT's layers rebuild the face or react, so their saturation is unsure, and a real face may go on reacting.", "rev-vdW-DF2": {"outcomes": {"50 to 75 °C": "no growth of CuAl", "100 to 125 °C": "no growth of CuAl, with solid C favoured", "150 to 200 °C": "self-limited growth, off the film's composition, with solid C favoured", "225 °C": "unlimited growth, off the film's composition, with solid C favoured", "250 to 275 °C": "self-limited growth, off the film's composition, with solid C favoured", "300 °C": "self-limited growth, off the film's composition, with solid C favoured; a dose converts or removes nearly all of the main solid within reach, so the amounts may depend on that assumed depth", "325 to 350 °C": "growth, off the film's composition, with solid C favoured; the co-reactant by itself, from the clean face, goes on depositing its own metal", "375 °C": "unlimited growth, with solid C favoured; the co-reactant by itself, from the clean face, goes on depositing its own metal", "400 °C": "unlimited growth, off the film's composition, with solid C favoured; the co-reactant by itself, from the clean face, goes on depositing its own metal", "425 to 550 °C": "unlimited growth, off the film's composition, with solid C favoured", "575 to 600 °C": "unlimited growth, off the film's composition, with solid C favoured; a dose converts or removes nearly all of the main solid within reach, so the amounts may depend on that assumed depth", "625 °C": "the equations couldn't be integrated", "650 °C": "unlimited growth, off the film's composition, with solid C favoured"}, "°C": [100, 150, 200, 250, 300, 350, 400], "Cu in a cycle": [0.0054, 0.33, 2.1, 1.1, 2.3, 2.3, 2.1], "Al in a cycle": [0, 0, 0.023, 0.05, 0.95, 1.3, 4.5], "Cu from the precursor alone, with no sink for its carbon": [0, 0, 0.07, 0.029, 0.022, 0.36, 24], "Cu from the precursor alone, if its residues can form solids, and its carbon graphite, with no barrier": [0, 0, 0.07, 0.03, 0.022, 0.26, 34], "atoms from Al(CH3)3 alone, in one dose after a long exposure of the clean face": [0, 0, 0, 0, 0.29, 3.1, 24], "still_changing_in_the_last_cycle": "200 to 225 °C", "earlier_cycles_that_did_grow_where_the_last_doesn't,_if_ten_or_more": {"50 °C": 14, "75 °C": 10, "100 °C": 10, "125 °C": 12}, "where_the_layer_swings_from_cycle_to_cycle_so_that_the_last_ones'_mean_is_given": "400 °C", "C left in broken ligands by its first dose": [0, 0, 0.0057, 9.6, 8.3, 7.5, 6.7], "at_125_°C_where_the_cycles_give_no_growth": {"left_on_each_nm2": {"Cu*": 8.1, "CH3*": 8.1, "Al(Me-amd)(CH3)*": 0.051}, "most_limiting_step": "CH3* → CH3(g), in the dose and purge of [Cu(Me-amd)]2. Its barrier on the bare face is 2.46 eV. Made ten times faster both ways, it raises the growth a few cycles later from 0.054 to 0.34, the most of 5 tried that pile up no residue. Over the last 20 of 200 more cycles the mean growth is 0.38 with that haste, and 0.054 without."}}, "r²SCAN+rVV10": {"outcomes": {"50 to 75 °C": "no growth of CuAl", "100 °C": "self-limited growth, off the film's composition", "125 to 225 °C": "self-limited growth, off the film's composition, with solid C favoured", "250 to 275 °C": "self-limited growth, off the film's composition, with solid C favoured; a dose converts or removes nearly all of the main solid within reach, so the amounts may depend on that assumed depth", "300 °C": "self-limited growth, off the film's composition, with solid AlN favoured", "325 °C": "growth, with solid AlN favoured; the co-reactant by itself, from the clean face, goes on depositing its own metal", "350 to 375 °C": "growth, off the film's composition, with solid AlN favoured; the co-reactant by itself, from the clean face, goes on depositing its own metal", "400 to 425 °C": "the cycles deposit an excess of the co-reactant's metal, off the film's composition, with solid AlN favoured; the co-reactant by itself, from the clean face, goes on depositing its own metal", "450 to 475 °C": "the cycles deposit an excess of the co-reactant's metal, off the film's composition, with solid C favoured; the co-reactant by itself, from the clean face, goes on depositing its own metal", "500 °C": "the cycles deposit an excess of the co-reactant's metal, with solid AlN favoured; the co-reactant by itself, from the clean face, goes on depositing its own metal", "525 °C": "unlimited growth, off the film's composition, with solid AlN favoured; the co-reactant by itself, from the clean face, goes on depositing its own metal", "550 °C": "the cycles deposit an excess of the co-reactant's metal, off the film's composition, with solid AlN favoured; a dose converts or removes nearly all of the main solid within reach, so the amounts may depend on that assumed depth; the co-reactant by itself, from the clean face, goes on depositing its own metal", "575 °C": "unlimited growth, off the film's composition, with solid C favoured; a dose converts or removes nearly all of the main solid within reach, so the amounts may depend on that assumed depth; the co-reactant by itself, from the clean face, goes on depositing its own metal", "600 to 650 °C": "unlimited growth, off the film's composition, with solid AlN favoured; a dose converts or removes nearly all of the main solid within reach, so the amounts may depend on that assumed depth; the co-reactant by itself, from the clean face, goes on depositing its own metal"}, "°C": [100, 150, 200, 250, 300, 350, 400], "Cu in a cycle": [0.35, 3.5, 4.6, 5.9, 3.9, 2.5, 2.9], "Al in a cycle": [0.022, 0.77, 0.51, 2.6, 2.6, 8.2, 69], "Cu from the precursor alone, with no sink for its carbon": [0, 0, 0, 0.12, 0.11, 0.03, 0.097], "Cu from the precursor alone, if its residues can form solids, and its carbon graphite, with no barrier": [0, 0, 0, 0.12, 0.11, 0.03, 0.087], "atoms from Al(CH3)3 alone, in one dose after a long exposure of the clean face": [0, 0, 0, 0.043, 0.8, 9.1, 72], "still_changing_in_the_last_cycle": "275 to 300, 450 and 500 °C", "C left in broken ligands by its first dose": [0, 0, 0, 0, 1.2, 5.7, 4.4], "at_75_°C_where_the_cycles_give_no_growth": {"left_on_each_nm2": {"CH3*": 8.1, "Al(CH3)3*": 1.8, "Cu*": 1.2}, "most_limiting_step": "CH3* → CH3(g), in the dose and purge of [Cu(Me-amd)]2. Its barrier on the bare face is 2.31 eV. Made ten times faster both ways, it raises the growth a few cycles later from 0.045 to 0.17, the most of 5 tried that pile up no residue. Over the last 20 of 200 more cycles the mean growth is 0.17 with that haste, and 0.044 without."}}, "optB88-vdW": {"outcomes": {"50 to 75 °C": "no growth of CuAl", "100 to 125 °C": "no growth of CuAl, with solid C favoured", "150 to 200 °C": "self-limited growth, off the film's composition, with solid C favoured", "225 °C": "unlimited growth, off the film's composition, with solid C favoured", "250 to 325 °C": "self-limited growth, off the film's composition, with solid C favoured", "350 °C": "growth, off the film's composition, with solid C favoured; the co-reactant by itself, from the clean face, goes on depositing its own metal", "375 °C": "unlimited growth, with solid C favoured; the co-reactant by itself, from the clean face, goes on depositing its own metal", "400 °C": "unlimited growth, off the film's composition, with solid C favoured; the co-reactant by itself, from the clean face, goes on depositing its own metal", "425 to 475 °C": "unlimited growth, off the film's composition, with solid C favoured", "500 to 625 °C": "unlimited growth, with solid C favoured; a dose converts or removes nearly all of the main solid within reach, so the amounts may depend on that assumed depth; the co-reactant by itself, from the clean face, goes on depositing its own metal", "650 °C": "unlimited growth, with solid AlN favoured; a dose converts or removes nearly all of the main solid within reach, so the amounts may depend on that assumed depth; the co-reactant by itself, from the clean face, goes on depositing its own metal"}, "°C": [100, 150, 200, 250, 300, 350, 400], "Cu in a cycle": [0, 0.32, 2.1, 0.5, 2.5, 2.4, 2.3], "Al in a cycle": [0, 0, 0, 0.016, 0.92, 1.3, 4.0], "Cu from the precursor alone, with no sink for its carbon": [0, 0, 0.13, 0.022, 0.036, 0.38, 40], "Cu from the precursor alone, if its residues can form solids, and its carbon graphite, with no barrier": [0, 0, 0.13, 0.024, 0.038, 0.32, 43], "atoms from Al(CH3)3 alone, in one dose after a long exposure of the clean face": [0, 0, 0, 0, 0.092, 1.1, 9.2], "still_changing_in_the_last_cycle": "200 to 225 and 500 °C", "earlier_cycles_that_did_grow_where_the_last_doesn't,_if_ten_or_more": {"50 °C": 10, "75 °C": 10, "125 °C": 11}, "C left in broken ligands by its first dose": [0, 0, 0.0064, 12, 9.3, 8.8, 8.4], "at_125_°C_where_the_cycles_give_no_growth": {"left_on_each_nm2": {"Cu*": 8.1, "CH3*": 8.1, "Al(Me-amd)(CH3)*": 0.1}}}, "RPBE": {"outcomes": {"50 to 75 °C": "no growth of CuAl", "100 °C": "self-limited growth, off the film's composition", "125 to 250 °C": "self-limited growth, off the film's composition, with solid C favoured", "275 °C": "unlimited growth, off the film's composition, with solid C favoured; a dose converts or removes nearly all of the main solid within reach, so the amounts may depend on that assumed depth", "300 to 350 °C": "unlimited growth, off the film's composition, with solid C favoured", "375 to 425 °C": "unlimited growth, with solid C favoured", "450 to 650 °C": "unlimited growth, off the film's composition, with solid C favoured"}, "°C": [100, 150, 200, 250, 300, 350, 400], "Cu in a cycle": [0.2, 1.5, 3.1, 3.6, 4.5, 24, 210], "Al in a cycle": [0, 0.021, 0.089, 1.2, 2.0, 16, 160], "Cu from the precursor alone, with no sink for its carbon": [0, 0, 0, 0.64, 4.5, 28, 220], "Cu from the precursor alone, if its residues can form solids, and its carbon graphite, with no barrier": [0, 0, 0, 0.64, 4.5, 28, 220], "atoms from Al(CH3)3 alone, in one dose after a long exposure of the clean face": [0, 0, 0, 0.014, 0.28, 3.4, 29], "still_changing_in_the_last_cycle": "50 °C", "earlier_cycles_that_did_grow_where_the_last_doesn't,_if_ten_or_more": {"75 °C": 23}, "C left in broken ligands by its first dose": [0, 0, 0, 0.0051, 0.027, 0, 0], "at_75_°C_where_the_cycles_give_no_growth": {"left_on_each_nm2": {"Cu*": 8.2, "CH3*": 5.0}, "most_limiting_step": "CH3* → CH3(g), in the dose and purge of Al(CH3)3. Its barrier on the bare face is 2.09 eV. Made ten times faster both ways, it raises the growth a few cycles later from 0.027 to 0.14, the most of 5 tried that pile up no residue. Over the last 20 of 200 more cycles the mean growth is 0.14 with that haste, and 0.027 without."}}, "rev-vdW-DF2, if every adsorbate crowds every other": {"50 to 75 °C": "no growth of CuAl", "100 to 175 °C": "no growth of CuAl, with solid AlN favoured", "200 °C": "self-limited growth, off the film's composition, with solid C favoured", "225 to 350 °C": "unlimited growth, off the film's composition, with solid C favoured", "375 to 400 °C": "unlimited growth, off the film's composition, with solid C favoured; a dose converts or removes nearly all of the main solid within reach, so the amounts may depend on that assumed depth", "425 to 650 °C": "unlimited growth, off the film's composition, with solid C favoured"}}, "one_simulated_cycle": {"about": "Cycle 100 of rev-vdW-DF2's simulation at 250 °C, on each nm². Only the largest amounts are given.", "doses": [{"dose": "[Cu(Me-amd)]2", "gases_given_off_less_taken_up": {"[Cu(Me-amd)]2(g)": -0.56, "HCN(g)": 0.34, "CH3CHNCH3(g)": 0.33, "H2(g)": 0.16, "C2H2(g)": 0.056, "CH3NC(CH3)NCH2(g)": 0.041, "C2H4(g)": 0.0059}, "left_after_its_purge": {"Cu*": 8.1, "CH2*": 3.8, "CHCN*": 2.4, "Al(Me-amd)(CH3)*": 0.38, "Me-amd*": 0.36, "C*": 0.082}, "change_in_solids": {"Cu(s)": 2.2, "Cu3Al(s)": -0.31}}, {"dose": "Al(CH3)3", "gases_given_off_less_taken_up": {"Al(CH3)3(g)": -0.79, "CH3(g)": 0.75, "Al(Me-amd)(CH3)2(g)": 0.74, "H2(g)": 0.17, "C2H2(g)": 0.0066}, "left_after_its_purge": {"Cu*": 8.1, "CH2*": 3.7, "CHCN*": 2.4, "CH3*": 0.38, "CH*": 0.21, "C*": 0.083}, "change_in_solids": {"Cu(s)": -1.2, "Cu3Al(s)": 0.34, "Cu9Al4(s)": 0.02}}]}, "simulated_window_up_to_400_°C": {"rev-vdW-DF2": "none", "r²SCAN+rVV10": "none", "optB88-vdW": "none", "RPBE": "none", "agreement": "No functional has one.", "rev-vdW-DF2, if every adsorbate crowds every other": "none", "self-limited growth, without the window's other conditions": {"rev-vdW-DF2": "150 to 200 and 250 to 300 °C", "r²SCAN+rVV10": "100 to 300 °C", "optB88-vdW": "150 to 200 and 250 to 325 °C", "RPBE": "100 to 250 °C"}}}